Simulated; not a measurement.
{"formula": "YMgScS4", "space_group": "Imma", "property": "refractive index and optical absorption", "method": {"name": "r²SCAN by independent particles, moved to HSE06's gap, without excitons, local fields, phonons or spin–orbit coupling", "program": "dft", "known_error": "In our tests on 54 crystals with direct gaps over 1.2 eV, it missed the refractive index measured below the gap by 3% on average, while Abbe numbers were about a quarter too high, and absorption near the edge was often only half the measured."}, "notes": ["The onsets share the error of HSE06's gap. In our tests on 150 semiconductors to which it gave 1 to 4 eV, HSE06 missed the measured gap by 0.3 eV on average, and was up to about 1 eV too narrow in ionic ones.", "The remaining notes are on the crystal's structure and ground state.", "The gap in r²SCAN is typically 20 to 30% too narrow, by our tests."], "structure": {"cell": {"a": 7.642, "b": 7.774, "c": 10.908}, "sites": [["Y", "4a", 0, 0, 0], ["Mg", "4e", 0, 0.25, 0.6256], ["Sc", "4c", 0.25, 0.25, 0.25], ["S", "8h", 0, 0.0197, 0.2496], ["S", "8i", 0.246, 0.25, 0.0124]], "relaxed_in": "r²SCAN", "starting_structure": "a calculated one from the Alexandria database"}, "values": {"refractive_index_at_long_wavelengths": 2.31, "electronic_permittivity": 5.32, "refractive_index_at_589_nm": 2.44, "refractive_index_at_589_nm_by_polarisation": {"along a": 2.46, "along b": 2.43, "along c": 2.44}, "birefringence_at_long_wavelengths": 0.019, "birefringence_at_589_nm": 0.032, "abbe_number": null, "onset_of_direct_absorption_at_1_per_μm_eV": 3.14, "onset_above_band_gap_eV": 0.46, "onset_of_direct_absorption_at_10_per_μm_eV": 3.65, "direct_absorption_at_589_nm_per_μm": 0, "efficiency_of_an_ideal_solar_cell_0.5_μm_thick_by_direct_absorption_percent": 3.5}, "ground_state": {"method": "r²SCAN", "program": "dft", "energy_above_hull_meV_per_atom": 16, "magnetic_order": "none"}, "notes_on_the_results": {"notes": ["Every transition is moved up by 0.59 eV, which makes the least direct gap 2.68 eV, as in HSE06. That is also its band gap.", "The transition across r²SCAN's least direct gap, at Γ, is forbidden or nearly so: its Kane energy 2|p|²/m is under 0.01 eV. The first transition at that point whose mean Kane energy is 1 eV or more lies 0.97 eV higher.", "Direct absorption that is under 1 per μm, but can still matter in a thick piece, begins at the least direct gap of 2.68 eV.", "Some polarisation reaches 1 per μm at 3.05 eV, and at 3.35 eV all of them do, a spread of 0.30 eV. By axis, it is first reached at 3.05 eV along a, 3.35 eV along b and 3.18 eV along c.", "Up to 10 eV, the mean ε₂, smoothed, has peaks of 6.4 at 4.1 eV and 7.5 at 6.7 eV.", "The mean index rises by 0.1196 from 656 to 486 nm, for an Abbe number of 12.1, which doesn't count, since the crystal absorbs at or near those wavelengths.", "Sunlight (AM1.5G) offers 4.2 mA/cm² above the band gap of 2.68 eV, of which a film 500 nm thick on a mirror, with no reflection at its front, absorbs 1.6. With only the radiative loss of a perfect absorber with that gap, a film's efficiency would be 3.5%."]}, "run_times": {"this_property": ["HSE06 single point with band energies (14 atoms, 3×3×3 k-mesh, bands at 4 k-points): 20 s on 16 vCPUs (AMD EPYC).", "r²SCAN single point with independent-particle optics, 2 runs (14 atoms, 72 k-points): 21 s (1 k-point for the optics, 44 empty bands) and 8.4 min (81 empty bands) on 4 vCPUs (AMD EPYC).", "Together these used 40 vCPU-minutes."]}}